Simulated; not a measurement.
{"formula": "Cu2AuPS4", "space_group": "I-42m", "property": "surface energy and band edges", "of": {"face": "(1 0 1)", "terminations": ["half a plane of Au, with S at 0.75 Å beneath it as cut", "half a plane of Au, with S at 0.75 Å beneath it as cut"]}, "method": {"name": "r²SCAN on a slab", "program": "dft"}, "notes": ["The cut leaves half of one plane on each side, and a face that ends in a whole plane can have very different values.", "The cut breaks 6.5 Au–S (2.50 Å) and 6.5 Cu–S (2.29 Å) bonds per nm², for the two new faces together.", "The slab's two sides end in the same planes, but their atoms may lie differently, so its energy and stress are their means, and any pair of numbers has one for each.", "The slab is bare and stoichiometric. A learned potential (PET-OMat) chose its cut and starting positions, from which r²SCAN relaxed it, with its middle held.", "The values leave out spin–orbit coupling.", "The remaining notes are on the crystal's structure and ground state.", "r²SCAN puts Cu's and Ag's filled d levels too high, so such a compound's gap is typically 0.6 to 1.1 eV too narrow, and can close."], "caution": "Some of these results are doubtful; see the notes after them.", "structure": {"cell": {"a": 5.42, "c": 9.953}, "sites": [["Cu", "4d", 0, 0.5, 0.25], ["Au", "2a", 0, 0, 0], ["P", "2b", 0, 0, 0.5], ["S", "8i", 0.2173, 0.2173, 0.3738]], "relaxed_in": "r²SCAN", "starting_structure": "a calculated one from the Alexandria database", "slab": {"atoms": 80, "thickness_A": 23.8, "surface_cell": {"a": 6.28, "b": 9.91, "gamma": 99.3}}}, "values": {"mean_surface_energy_J_per_m2": null, "ionisation_energy_eV": null, "electron_affinity_eV": null}, "ground_state": {"method": "r²SCAN", "program": "dft", "energy_above_hull_meV_per_atom": 59, "magnetic_order": "none"}, "notes_on_the_results": {"notes": ["More than 3.5 Å below the face, neighbouring atoms move 1.1 Å against each other as the slab relaxes, so it may no longer be a piece of this crystal. So its figures are unreliable, and none is given as a value."], "on_the_method": {"known_error": "None applies, since it gives no value."}}, "run_times": {"this_property": ["The learned potential PET-OMat, first guess at the structure, which DFT may not use (8 atoms): 7 s on 4 vCPUs (AMD EPYC).", "The learned potential PET-OMat, screening and relaxations of candidate slabs, 3 runs (at most 128 atoms): from 66 s (1 face) to 13 min (13 faces) on 16 vCPUs (AMD EPYC), summing to 17 min.", "r²SCAN single point, 12 runs: from 20 s (32 atoms, 12 k-points, cell with vacuum) to 4.9 min (96 atoms, 36 k-points, cell with vacuum) on 16 vCPUs (Intel Xeon), summing to 17 min.", "r²SCAN single point, 7 runs: from 17 s (8 atoms, 96 k-points) to 1.7 min (24 atoms, 16 k-points, cell with vacuum) on 4 vCPUs (Intel Xeon), summing to 5.4 min.", "r²SCAN relaxation in a fixed cell, 8 runs (cell with vacuum): from 19 s (24 atoms, 9 k-points, 6 steps) to 3.3 min (80 atoms, 6 k-points, 12 steps) on 16 vCPUs (Intel Xeon), summing to 11 min.", "r²SCAN single point with band energies, 4 runs (cell with vacuum): from 51 s (40 atoms, 16 k-points, bands at 28 k-points) to 10 min (80 atoms, 12 k-points, bands at 17 k-points) on 16 vCPUs (Intel Xeon), summing to 16 min.", "r²SCAN single point with band energies, 2 runs (8 atoms, bands at 1 k-point): 8 s (75 k-points) and 9 s (5×5×5 k-mesh) on 4 vCPUs (Intel Xeon).", "HSE06 single point with band energies (8 atoms, 5×5×5 k-mesh, bands at 3 k-points): 39 s on 16 vCPUs (Intel Xeon).", "HSE06 single point (24 atoms, 9 k-points, cell with vacuum): 65 s on 16 vCPUs (Intel Xeon).", "Together these used 17 vCPU-hours.", "These runs were for 5 cuts of its faces together."]}}